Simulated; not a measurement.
{"formula": "Ca2ZnSbN", "space_group": "P4/mmm", "property": "Seebeck coefficient against doping and temperature", "of": {"carriers": "electrons"}, "method": {"name": "Boltzmann equation at a constant relaxation time, on r²SCAN's bands with spin–orbit coupling", "program": "The DFT code and BoltzTraP2 26.3.1", "known_error": "In our tests on six undoped semimetals at 300 K, it had the wrong sign in four, and missed the measured coefficients by 9 to 177 μV/K. In later tests with the DFT code on ScAs and WSi₂, whose bands overlap by over 1 eV, it had the right signs, and missed their small coefficients by up to 7 μV/K. Our only test on a doped crystal whose bands overlap by over 0.1 eV in r²SCAN was Cu₃SbSe₄, which is really a semiconductor, and there it missed measured coefficients by up to 340 μV/K."}, "notes": ["Each mass is that of one parabolic band with as many electrons and the same conductivity or Seebeck coefficient. Those are of the electrons alone, and count the undoped crystal's own among them.", "The values without an axis are for grains of all orientations side by side.", "While one sign of carrier conducts, the coefficient depends on how the relaxation time changes with energy, and not on its length. The second set of values has scattering in proportion to the density of states, which in doped crystals missed measurements by more, nearly always falling short, and sometimes had the wrong sign. Among undoped semimetals it had the measured sign in CoSi, NbP, NbAs, TaAs and ScAs, but on r²SCAN's bands not in Fe₂VAl.", "Doping only moves the Fermi level in the static crystal's bands, which is crude at 10²¹ per cm³. Phonon drag and polarons are left out, and whether the crystal can be so doped or so heated isn't calculated."], "caution": "Some of these results are doubtful; see the notes after them.", "structure": {"cell": {"a": 4.991, "c": 4.022}, "sites": [["Ca", "2e", 0, 0.5, 0.5], ["Zn", "1a", 0, 0, 0], ["Sb", "1c", 0.5, 0.5, 0], ["N", "1b", 0, 0, 0.5]], "relaxed_in": "r²SCAN", "starting_structure": "a calculated one from the Alexandria database"}, "values": {"net_doping_per_cm3": [1e+18, 1e+19, 1e+20, 1e+21], "seebeck_coefficient_microvolt_per_K": {"300 K": [15, 15, 14, -24], "600 K": [24, 24, 21, -38], "900 K": [23, 23, 19, -44]}, "seebeck_coefficient_with_scattering_by_density_of_states_microvolt_per_K": {"300 K": [-14, -14, -16, 39], "600 K": [-30, -31, -35, 30], "900 K": [-34, -35, -36, 14]}, "seebeck_coefficient_by_axis_microvolt_per_K": {"a": {"300 K": [-2, -2, -2, -22], "600 K": [-7, -7, -7, -35], "900 K": [-18, -18, -19, -43]}, "c": {"300 K": [25, 25, 24, -25], "600 K": [42, 41, 39, -41], "900 K": [47, 46, 41, -45]}}, "conductivity_over_relaxation_time_1e18_per_ohm_m_s": {"300 K": [69, 68, 66, 85], "600 K": [69, 69, 67, 83], "900 K": [72, 71, 70, 83]}, "conductivity_over_relaxation_time_by_axis_1e18_per_ohm_m_s": {"a": {"300 K": [38, 38, 38, 57], "600 K": [38, 38, 38, 56], "900 K": [39, 39, 39, 55]}, "c": {"300 K": [130, 130, 120, 140], "600 K": [130, 130, 120, 140], "900 K": [140, 140, 130, 140]}}, "undoped_seebeck_coefficient_microvolt_per_K": {"300 K": 15, "600 K": 24, "900 K": 23}, "undoped_seebeck_coefficient_with_scattering_by_density_of_states_microvolt_per_K": {"300 K": -14, "600 K": -30, "900 K": -34}, "undoped_seebeck_coefficient_by_axis_microvolt_per_K": {"a": {"300 K": -2, "600 K": -7, "900 K": -18}, "c": {"300 K": 25, "600 K": 42, "900 K": 47}}, "undoped_conductivity_over_relaxation_time_1e18_per_ohm_m_s": {"300 K": 69, "600 K": 69, "900 K": 72}, "undoped_conductivity_over_relaxation_time_by_axis_1e18_per_ohm_m_s": {"a": {"300 K": 38, "600 K": 38, "900 K": 39}, "c": {"300 K": 130, "600 K": 130, "900 K": 140}}, "undoped_carriers_of_each_sign_per_cm3": {"300 K": 3.5e+20, "600 K": 3.8e+20, "900 K": 4.1e+20}, "fermi_level_above_the_conduction_band_bottom_eV": {"300 K": [0.56, 0.56, 0.58, 0.9], "600 K": [0.57, 0.57, 0.59, 0.87], "900 K": [0.58, 0.59, 0.61, 0.86]}, "conductivity_mass_in_electron_masses": {"300 K": [0.29, 0.29, 0.29, 0.33], "600 K": [0.29, 0.29, 0.29, 0.34], "900 K": [0.3, 0.3, 0.3, 0.36]}, "seebeck_mass_in_electron_masses": {"300 K": [0.37, 0.37, 0.37, 0.79], "600 K": [0.37, 0.37, 0.38, 0.69], "900 K": [0.39, 0.39, 0.41, 0.64]}, "highest_power_factor_over_relaxation_time_1e10_W_per_m_K2_s": {"300 K": 4.8, "600 K": 12, "900 K": 16}, "doping_at_that_power_factor_per_cm3": {"300 K": 1e+21, "600 K": 1e+21, "900 K": 1e+21}, "seebeck_coefficient_at_that_power_factor_microvolt_per_K": {"300 K": -24, "600 K": -38, "900 K": -44}, "overlap_of_these_bands_eV": 0.71}, "ground_state": {"method": "r²SCAN", "program": "dft", "energy_above_hull_meV_per_atom": 49, "magnetic_order": "none"}, "notes_on_the_results": {"notes": ["The undoped crystal's own electrons and holes change the coefficient by 10 μV/K or more up to 10²⁰ per cm³ at 300 K, up to 10²⁰ at 600 K and up to 10²¹ at 900 K, and the second set's often at heavier doping and lower temperature too. Those values, of which some even have their sign reversed, hang on the overlap, and on giving electrons and holes the same relaxation time. r²SCAN can close a real gap. HSE06 gives these bands no gap.", "The bands have an overlap of 0.71 eV, against an overlap of 0.81 eV without spin–orbit coupling. A narrow gap or an overlap can change much with the method, and these results with it.", "Within 0.3 eV of their bottom, the conduction bands have minima at a point near k = (0.5, 0.5, 0.04) (2 valleys). Here k is in the reciprocal axes of the conventional cell. Valleys with a barrier of under 15 meV between them count as one.", "BoltzTraP2 interpolated the bands from 659 k-points that symmetry leaves distinct, and misses further points in and around the overlap by about 1 meV.", "If the real crystal has a gap, even HSE06 may leave it too narrow or closed, since the structure was relaxed without one, which can move the bonds that set it.", "The undoped values hang on the overlap, and the coefficient above all on the assumption that electrons and holes have the same relaxation time. At 300, 600 and 900 K the two sets disagree even in its sign, so the bands alone don't settle it.", "The highest power factor is sought among the dopings of 10¹⁷ to 10²¹ per cm³ that give the coefficient the carriers' own sign, and leave the Fermi level within 0.5 eV of the overlap. At 300, 600 and 900 K it is still rising at one of those limits. At 300, 600 and 900 K its coefficient is under 100 μV/K in size, so the carriers' own conduction of heat would leave a poor thermoelectric."]}, "run_times": {"this_property": ["r²SCAN+SOC single point with band energies, 4 runs (5 atoms, 490 k-points): from 5 s (bands at 48 k-points) to 15 s (bands at 263 k-points) on 16 vCPUs (AMD EPYC), summing to 42 s.", "BoltzTraP2, band interpolation and Boltzmann transport (5 atoms, 5 bands, 659 irreducible k-points): 20 s on 4 vCPUs (Intel Xeon).", "BoltzTraP2, band interpolation and search for valleys (5 atoms, 5 bands, 659 irreducible k-points): 19 s on 4 vCPUs (Intel Xeon).", "Together these used 14 vCPU-minutes."]}}